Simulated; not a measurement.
{"formula": "SrAcTcN4", "space_group": "P2_1/m", "property": "refractive index and optical absorption", "method": {"name": "r²SCAN by independent particles, moved to HSE06's gap, without excitons, local fields, phonons or spin–orbit coupling", "program": "dft", "known_error": "In our tests on 54 crystals with direct gaps over 1.2 eV, it missed the refractive index measured below the gap by 3% on average, while Abbe numbers were about a quarter too high, and absorption near the edge was often only half the measured."}, "notes": ["The onsets share the error of HSE06's gap. In our tests on 150 semiconductors to which it gave 1 to 4 eV, HSE06 missed the measured gap by 0.3 eV on average, and was up to about 1 eV too narrow in ionic ones.", "The remaining notes are on the crystal's structure and ground state.", "The gap in r²SCAN is typically 20 to 30% too narrow, by our tests."], "structure": {"cell": {"a": 6.101, "b": 5.793, "c": 7.428, "beta": 105.4}, "sites": [["Sr", "2e", 0.2298, 0.25, 0.4473], ["Ac", "2e", 0.2784, 0.25, 0.9611], ["Tc", "2e", 0.7309, 0.25, 0.7882], ["N", "2e", 0.8831, 0.25, 0.0321], ["N", "2e", 0.9399, 0.25, 0.6566], ["N", "4f", 0.4537, 0.5029, 0.254]], "relaxed_in": "r²SCAN", "starting_structure": "a calculated one from the Alexandria database"}, "values": {"refractive_index_at_long_wavelengths": 2.43, "electronic_permittivity": 5.89, "refractive_index_at_589_nm": 2.57, "refractive_index_at_589_nm_by_polarisation": {"nearly perpendicular to the ab plane": 2.51, "along b": 2.53, "at 3° from a": 2.67}, "birefringence_at_long_wavelengths": 0.137, "birefringence_at_589_nm": 0.165, "abbe_number": 12, "onset_of_direct_absorption_at_1_per_μm_eV": 3.15, "onset_above_band_gap_eV": 0.19, "onset_of_direct_absorption_at_10_per_μm_eV": 3.43, "direct_absorption_at_589_nm_per_μm": 0, "efficiency_of_an_ideal_solar_cell_0.5_μm_thick_by_direct_absorption_percent": 3.0}, "ground_state": {"method": "r²SCAN", "program": "dft", "energy_above_hull_meV_per_atom": 0, "magnetic_order": "none"}, "notes_on_the_results": {"notes": ["Every transition is moved up by 0.66 eV, which makes the least direct gap 3.09 eV, as in HSE06. The band gap in HSE06 is 2.97 eV, and without phonons nothing is absorbed between the two.", "The transition across r²SCAN's least direct gap, at Γ, is forbidden or nearly so: its Kane energy 2|p|²/m is under 0.01 eV. The first transition at that point whose mean Kane energy is 1 eV or more lies 0.89 eV higher.", "Some polarisation reaches 1 per μm at 3.12 eV, and at 3.39 eV all of them do, a spread of 0.26 eV. The first polarisation lies at 23° from c and the last nearly perpendicular to the bc plane, 76° apart.", "Up to 10 eV, the mean ε₂, smoothed by 0.1 eV, has peaks of 6.2 at 4.1 eV and 8.4 at 7.2 eV.", "Sunlight (AM1.5G) offers 2.1 mA/cm² above the band gap of 2.97 eV, of which a film 500 nm thick on a mirror, with no reflection at its front, absorbs 1.2 by direct transitions. With only the radiative loss of a perfect absorber with that gap, a film's efficiency would be 3.0%."]}, "run_times": {"this_property": ["HSE06 single point with band energies (14 atoms, 40 k-points, bands at 7 k-points): 30 s on 16 vCPUs (AMD EPYC).", "r²SCAN single point with independent-particle optics, 2 runs (14 atoms, 72 k-points): 36 s (1 k-point for the optics, 66 empty bands) and 15 min (95 empty bands, k·p interpolation between the k-points) on 4 vCPUs (AMD EPYC).", "Together these used 70 vCPU-minutes."]}}